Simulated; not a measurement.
{"formula": "V2WRu", "space_group": "P4/mmm", "property": "relaxed structure and formation energy", "method": {"name": "r²SCAN", "program": "dft", "known_error": "On alloys and other crystals with few anions or none in our tests, it missed measured formation enthalpies by 0.05 eV per atom and volumes by 1.5% on average. Its competing phases and elements may have used any of our builds. Put on one zero, their energies agreed within 0.13 meV per atom in nine of ten, but about one magnetic run in fifty ended in another state."}, "notes": ["A learned potential took the relaxation's first steps, and DFT finished it. No distortion of lower symmetry was looked for, except any that an order of spins or orbitals brings, so the crystal may be unstable against one.", "The values with spin–orbit coupling rest on a further run, with no atom moved. All the others leave it out.", "The hull is built from a list of measured and predicted phases of these elements, in the same method. Most of those were relaxed by a learned potential and then loosely by DFT, which in a few left the potential's cell as it was.", "In our tests the cohesive energies of 22 transition metals missed by 0.4 eV per atom on average, and a compound carries its elements' errors in proportion.", "The states at the Fermi level are averaged over about 0.1 eV.", "The formation energy is relative to bcc V, bcc W and hcp Ru."], "structure": {"cell": {"a": 3.024, "c": 6.08}, "sites": [["V", "2g", 0, 0, 0.2506], ["W", "1c", 0.5, 0.5, 0], ["Ru", "1d", 0.5, 0.5, 0.5]], "relaxed_in": "r²SCAN", "before_relaxation": {"source": "a calculated one from the Alexandria database", "space_group": "P4/mmm", "cell": {"a": 3.045, "c": 6.119}, "sites": [["V", "2g", 0, 0, 0.2496], ["W", "1c", 0.5, 0.5, 0], ["Ru", "1d", 0.5, 0.5, 0.5]]}}, "values": {"formation_energy_eV_per_atom": -0.259, "energy_above_hull_meV_per_atom": 22, "cohesive_energy_eV_per_atom": 6.16, "band_gap_eV": 0.0, "states_at_fermi_level_per_eV_per_atom": 0.47, "unenhanced_sommerfeld_coefficient_mJ_per_K2_per_mol_of_atoms": 1.11, "density_g_per_cm3": 11.56, "volume_Å3_per_atom": 13.9, "magnetic_order": "none", "formation_energy_with_spin_orbit_eV_per_atom": -0.253, "band_gap_with_spin_orbit_eV": 0.0, "states_at_fermi_level_with_spin_orbit_per_eV_per_atom": 0.47, "dimensions_of_bonding": 3, "is_polar": false, "nearest_neighbours_Å": {"V–Ru": 2.62, "V–W": 2.63}, "neighbours": {"V": "4 Ru at 2.62 Å, 4 W at 2.63 Å and 6 V (4 at 3.02, 1 at 3.03 and 1 at 3.05 Å)", "W": "8 V at 2.63 Å, 4 W at 3.02 Å and 2 Ru at 3.04 Å", "Ru": "8 V at 2.62 Å, 4 Ru at 3.02 Å and 2 W at 3.04 Å"}, "lowest_mixture_of_other_formulas": [{"formula": "V2Ru", "space_group": "I4/mmm", "share_of_atoms": 0.429, "formation_energy_eV_per_atom": -0.374, "structure_is_from": "OQMD"}, {"formula": "V5Ru3", "space_group": "Cmmm", "share_of_atoms": 0.286, "formation_energy_eV_per_atom": -0.367, "structure_is_from": "Alexandria"}, {"formula": "VW7", "space_group": "P4/mmm", "share_of_atoms": 0.286, "formation_energy_eV_per_atom": -0.056, "structure_is_from": "OQMD"}], "energy_above_that_mixture_meV_per_atom": 22}, "notes_on_the_results": {"notes": ["Another structure of this formula, one built by analogy with a form of V₂MoRu, in space group Fm-3m, lies 17 meV per atom above the crystal.", "No lower state came from starting with parallel or opposed spins."]}, "run_times": {"relaxation_and_ground_state": ["The learned potential PET-OMat, first guess at the structure, which DFT may not use (4 atoms): 11 s on 4 vCPUs (AMD EPYC).", "r²SCAN single point, 10 runs: from 5 s (4 atoms, 512 k-points, light settings) to 15 s (8 atoms, 256 k-points, spin-polarised, light settings) on 4 vCPUs (Intel Xeon), summing to 1.7 min.", "r²SCAN relaxation (4 atoms, 648 k-points, 4 steps): 13 s on 4 vCPUs (Intel Xeon).", "r²SCAN relaxation (4 atoms, 3,872 k-points, 5 steps): 5 s on 16 vCPUs (AMD EPYC).", "r²SCAN single point with band energies (4 atoms, 810 k-points, bands at 337 k-points): 12 s on 4 vCPUs (Intel Xeon).", "r²SCAN single point with density of states (4 atoms, 2,744 k-points): 15 s on 4 vCPUs (Intel Xeon).", "r²SCAN+SOC single point with density of states (4 atoms, 2,744 k-points): 17 s on 16 vCPUs (Intel Xeon).", "Together these used 16 vCPU-minutes."]}}